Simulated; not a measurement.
{"formula": "Ba4PdTaO8", "space_group": "Cmmm", "property": "dielectric response", "method": {"name": "r²SCAN finite displacements for the vibrations and the Born charges, by forces and Berry phases, and HSE06 perturbation theory for the electronic permittivity, at 0 K, in its magnetic order and averaged over that order's domains", "program": "dft", "known_error": "In our tests of this method on magnetic insulators in which HSE06 gave a value, most of them with a U, the electronic permittivity was typically 5% from the measured one (12 crystals, whose mean errors reached 10%), and the static one typically 7% (15, many measured at room temperature, whose mean errors reached 21%), but no tested crystal had a moment on a 4d or 5d metal."}, "notes": ["Perturbation theory here doesn't take r²SCAN with spin, so the electronic permittivity is HSE06's, on the same structure.", "The indices and the reflectance, at normal incidence, hold well below the gap and above the vibrations, and the polarisability is by Clausius and Mossotti's relation. A single permittivity is a mean over directions, and the single index and the reflectance follow from the mean electronic permittivity. The principal indices are listed lowest first, and the birefringence is their spread.", "Tensors have x along a and y in the plane of a and b, and a Born tensor is that of the atom at its site's listed position, with a row for each direction of the field. An element's sites are numbered in the structure's order.", "The listed frequencies are harmonic, at Γ and transverse, with each degenerate set given once. Stability away from Γ wasn't calculated.", "The values leave out spin–orbit coupling.", "The remaining notes are on the crystal's structure and ground state.", "r²SCAN can choose the wrong magnetic order, or give one to a crystal that really has none."], "caution": "Some of these results are doubtful; see the notes after them.", "values": {"static_permittivity": 18.7, "electronic_permittivity": 4.7, "ionic_permittivity": 14.0, "refractive_index": 2.17, "principal_refractive_indices": [2.161, 2.171, 2.172], "birefringence": 0.01, "reflectance_below_the_gap": 0.136, "electronic_polarisability_Å3_per_formula_unit": 29.7, "static_permittivity_tensor": [[20.4, 0, 0], [0, 15.5, 0], [0, 0, 20.2]], "electronic_permittivity_tensor": [[4.72, 0, 0], [0, 4.67, 0], [0, 0, 4.71]], "born_charges_e": [{"site": "Ba1", "mean": 2.78, "tensor": [[2.58, 0, 0], [0, 3.1, 0], [0, 0, 2.65]]}, {"site": "Ba2", "mean": 2.72, "tensor": [[2.67, 0, 0], [0, 2.9, 0], [0, 0, 2.6]]}, {"site": "Pd", "mean": 2.77, "tensor": [[2.89, 0, 0], [0, 2.54, 0], [0, 0, 2.87]]}, {"site": "Ta", "mean": 7.16, "tensor": [[7.87, 0, 0], [0, 5.8, 0], [0, 0, 7.81]]}, {"site": "O1", "mean": -2.29, "tensor": [[-1.72, 0, 0], [0, -3.44, 0], [0, 0, -1.71]]}, {"site": "O2", "mean": -2.68, "tensor": [[-2.04, 0, 0], [0, -3.92, 0], [0, 0, -2.07]]}, {"site": "O3", "mean": -2.75, "tensor": [[-3.43, 0, -1.49], [0, -1.4, 0], [-1.5, 0, -3.41]]}], "infrared_active_frequencies_cm-1": [83, 101, 105, 122, 123, 149, 178, 181, 192, 238, 240, 294, 297, 302, 312, 349, 444, 464, 533, 534], "permittivity_that_each_adds": [0.0, 0.06, 0.02, 2.42, 2.41, 1.52, 0.28, 0.06, 0.01, 0.5, 0.55, 1.69, 1.6, 0.01, 0.01, 1.03, 0.68, 0.08, 0.53, 0.53], "other_optical_frequencies_cm-1": [82, 86, 99, 102, 128, 137, 156, 162, 175, 216, 218, 291, 368, 369, 408, 481, 493, 551, 774], "highest_polar_longitudinal_frequency_cm-1": 661}, "structure": {"cell": {"a": 5.856, "b": 13.178, "c": 5.847}, "sites": [["Ba", "4i", 0, 0.3546, 0], ["Ba", "4j", 0, 0.1434, 0.5], ["Pd", "2a", 0, 0, 0], ["Ta", "2c", 0.5, 0, 0.5], ["O", "4i", 0, 0.1561, 0], ["O", "4j", 0, 0.3468, 0.5], ["O", "8o", 0.2615, 0, 0.2614]], "relaxed_in": "r²SCAN", "starting_structure": "a calculated one, made by putting other elements into a structure from the Materials Project or the Crystallography Open Database and relaxing it with the learned potential PET-OMat"}, "ground_state": {"method": "r²SCAN", "program": "dft", "energy_above_hull_meV_per_atom": 11, "magnetic_order": "antiferromagnetic"}, "notes_on_the_results": {"notes": ["Of the 14.0 that the ions add to the mean permittivity, 2.42 comes from the vibration at 122 cm⁻¹ (kinetic energy 46% Ba, 22% Pd, 20% O and 12% Ta), 2.41 from that at 123 cm⁻¹ (52% Ba, 20% O and 18% Pd) and 1.69 from that at 294 cm⁻¹ (82% O and 12% Ta). The polar vibrations' mean frequency, weighted by what each adds and taken over inverse squares, is 171 cm⁻¹.", "The lowest optical vibration's kinetic energy is 96% Ba, and the highest one's 100% O.", "Where the gap without exact exchange is narrow or closed, as it is here, HSE06's electronic permittivity can be far off.", "The structure's symmetry forbids piezoelectricity.", "For comparison, the crystal was relaxed again and calculated wholly in PBEsol, with a U of 3.5 eV on Pd. Its volume there is 2.4% smaller. Its gap on the k-mesh is then 1.08 eV. That gives a mean electronic permittivity of 6.37 and a static one of 21.2, with the lowest vibration at 78 cm⁻¹. That relaxation, and any run in PBEsol with phonons or Berry phases, count in this record's times, but not in its values.", "The remaining notes are on the crystal's structure and ground state.", "Without a U, the gap in r²SCAN of a compound with moments on an open d shell can be several times too narrow."]}, "run_times": {"this_property": ["r²SCAN finite-difference Γ-point phonons with their ground state (28 atoms, 60 k-points, spin-polarised): 18 min on 16 vCPUs (AMD EPYC).", "r²SCAN single point with Berry-phase polarisation, 27 runs (28 atoms, 140 k-points, spin-polarised): 28 s to 3.3 min each on 16 vCPUs, summing to 39 min.", "HSE06 single point (28 atoms, 18 k-points, spin-polarised): 71 s on 16 vCPUs (AMD EPYC).", "HSE06 DFPT permittivity and Born charges with their ground state (28 atoms, 18 k-points, further k-points of its own for the field's response, spin-polarised): 19 min on 32 vCPUs (AMD EPYC).", "PBEsol+U single point, 2 runs (28 atoms, 24 k-points, spin-polarised): 21 to 24 s each on 4 vCPUs (AMD EPYC).", "PBEsol+U single point (28 atoms, 96 k-points, spin-polarised): 15 s on 16 vCPUs (AMD EPYC).", "PBEsol+U search for the lowest filling of the orbitals (28 atoms, 9 k-points, spin-polarised, light settings): 16 s on 4 vCPUs (AMD EPYC).", "PBEsol+U relaxation (28 atoms, 24 k-points, spin-polarised, 5 steps): 17 s on 16 vCPUs (AMD EPYC).", "PBEsol+U single point with band energies, 3 runs (28 atoms, 96 k-points, spin-polarised): from 28 s (bands at 30 k-points) to 60 s (bands at 76 k-points) on 16 vCPUs (AMD EPYC), summing to 2.0 min.", "PBEsol+U DFPT Γ-point phonons, permittivity and Born charges with their ground state (28 atoms, 60 k-points, 168-point k-mesh for the density and further k-points of its own for the field's response, spin-polarised): 8.7 min on 32 vCPUs (AMD EPYC).", "Together these used 31 vCPU-hours."]}}